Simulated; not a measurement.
{"formula": "Cs3SbSeS3", "space_group": "R3c", "property": "Mössbauer parameters", "of": {"nucleus": "121Sb"}, "method": {"name": "r²SCAN+rVV10", "program": "dft", "known_error": "In our tests its isomer shifts missed 16 measured ones by 0.5 mm/s on average, and its quadrupole couplings missed 83 measured ones of various elements, three of them Sb's, by 10% in the median."}, "notes": ["The parameters are for atoms at rest. Velocities are for the γ ray of 37.13 keV. The coupling is eQVzz, for the ground level's tabulated quadrupole moment Q of −543 mb (Stone, IAEA, INDC(NDS)-0833, 2021).", "The isomer shift is against InSb, from the density at the nucleus by a straight line that is fitted to the measured shifts of 16 sites. In our tests that line put InSb itself at +0.47 mm/s, and not at zero. How well it ranks similar crystals hasn't been tested.", "Spin–orbit coupling is left out, which can move the gradients at and beside Sb. In our tests it moved some heavy elements' by next to nothing, and Bi's in Bi₂Se₃ by over half.", "The remaining notes are on the crystal's structure and ground state.", "The gap in r²SCAN+rVV10 is typically 20 to 30% too narrow, by our tests."], "structure": {"cell": {"a": 12.366, "c": 13.266}, "sites": [["Cs", "18b", -0.0033, 0.4399, 0], ["Sb", "6a", 0, 0, -0.0066], ["Se", "6a", 0, 0, 0.1803], ["S", "18b", 0.1973, 0.4624, 0.6019]], "relaxed_in": "r²SCAN+rVV10", "starting_structure": "a calculated one, made by putting other elements into a structure from the Materials Project or the Crystallography Open Database and relaxing it with the learned potential PET-OMat"}, "values": {"sites": {"Sb": {"isomer_shift_mm_per_s": 2.57, "quadrupole_coupling_mm_per_s": 1.19, "Vzz_1e21_V_per_m2": -2.71, "asymmetry": 0, "Vzz_axis": "along c (towards a neighbouring Se)"}}}, "ground_state": {"method": "r²SCAN+rVV10", "program": "dft", "energy_above_hull_meV_per_atom": 28, "magnetic_order": "none"}, "notes_on_the_results": {"notes": ["By Löwdin's projections, Sb's valence shell holds 1.34 s and 2.50 p electrons, of which the p orbital along the axis of Vzz holds 0.86 electrons, and the two across it 0.82 each on average. These counts move charge from anions to cations, so they compare only between sites with like neighbours, and to about 0.03 electron. In our tests an imbalance of under 0.2 electron followed the gradient poorly. In a few test crystals an s electron was worth about −19 mm/s of shift, and a p electron +1."]}, "run_times": {"this_property": ["r²SCAN+rVV10 single point with electric field gradients (16 atoms, 80 k-points): 37 s on 4 vCPUs (Intel Xeon).", "r²SCAN+rVV10 single point (16 atoms, 80 k-points): 78 s on 4 vCPUs (Intel Xeon).", "Together these used 7.7 vCPU-minutes."]}}